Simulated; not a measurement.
{"material": "amorphous SiO₂/largely crystalline HfO₂ with an oxide layer of C, at 10.9×10¹⁴ cations/cm²", "family": "thinner and thicker dipole layers between amorphous silica and largely crystalline hafnia", "design": {"dopant": "C", "codopant": null, "share": 50, "cations": 12}, "added_cations_1e14_per_cm2": {"C": 10.88}, "method": "Learned potentials made this structure. NEP89 quenched the two films, and PET-MAD relaxed them, and then, with every mass set to 25 u, melted the middle of the stack at 5000 K, held it at 3200 K for 4.5 ps, cooled it to 1400 K in 9 ps and then to 100 K, and relaxed it. r²SCAN at 500 eV (PAW, Γ point, dipole correction) then relaxed it for up to 12 steps, towards 0.12 eV/Å. Atoms tagged 0 stayed where the potentials put them, and those tagged 2 moved as one body. The undoped stacks' and crystalline oxides' values were calculated beforehand in the DFT code, with the same PAW files. A threshold shift is the vacuum step of a blank, which is the same stack with a layer of HfO₂, less this stack's. In trials with C alone, at eight cations a cell, no chain of bonds joined the silica to the hafnia in 12 of 16 cells. The shift of such a cell is that of two separate faces with the oxide between them, and not of a bonded gate stack. About half of the carbon was free CO₂. The blank's layer has as many cations as this one. What HSE06 adds to the blank is taken from a blank with eight. No cell was tested for whether bonds still join the silica to the hafnia.", "check_against_measurements": "At this dose the method failed its check. With La, Al and Y, mean shifts from the blank were 0.37 V off, where predicting no shift gives 0.29, though the three came out in the measured order. From the stack with no layer, which wasn't the check's zero, they were 0.20 V off. The measured values were interpolated or scaled from other doses, and the other elements and quantities are unchecked at this one. No measured shift was compared for C.", "limits": "There is no silicon channel, gate metal or fixed charge, and the layer was put at the interface by hand. The potentials have no explicit long-range electrostatics. PET-MAD's energies favour large dipoles more than r²SCAN's do, so it probably exaggerates differences between layers. The slab's free faces can set its gap. The melt's height is fixed by an assumed volume for each oxide, which the added thickness mostly repeats.", "note": "This is one small glass. Its step scatters from glass to glass by 0.6 to 1.2 V, depending on the layer, so only the mean of many is a prediction. A state's shares are as the DFT code divides it among the atoms, and another division would give other shares.", "zero_of_the_shifts": "The blank only adds HfO₂ to HfO₂, which should shift nothing, yet its vacuum step lies 0.41 ± 0.05 V from that of the stack with no layer, for an unknown cause. So the zero of these shifts is unsure by about that much, and those from the blank were mostly more negative than the measured ones.", "r2SCAN": {"vacuum_step_hafnia_less_silica_eV": 1.028, "slab_gap_eV": 2.85, "highest_filled_state_shares": {"O": 0.95, "Si": 0.0, "Hf": 0.05, "C": 0.0}, "lowest_empty_state_shares": {"O": 0.91, "Si": 0.08, "Hf": 0.0, "C": 0.0}, "threshold_shift_V": -2.174, "largest_force_left_eV_per_angstrom": 0.565, "dopants": {"C": {"effective_coordination_number": 1.92, "oxygen_bond_angstrom": 1.158, "share_of_its_oxygens_on_Si": 0.0, "share_of_its_oxygens_on_Hf": 0.09}}, "Si_O_Si_bridges": 47, "oxygens_on_one_Si": 2, "O_O_bonds": 1}, "structure_from_the_learned_potentials": {"cell_angstrom": [10.5, 10.5, 32.0], "elements": "O Si Si O O Si Si O O Si O O Si O O O O O Si O O O O O O O O O Si O O Si O O O Si Si O O O Si O O O Si O O Si O O Si Si Si O Si O O O O Si O O Si Si Si O Si Si O O O O O O Hf O Hf Hf O O O O Hf Hf O Hf O O O O O O Hf Hf O O Hf Hf O O Hf O O Hf Hf O O O O Hf Hf O O Hf O O Hf O O O O O Hf O O Hf O Hf O Hf O O O O Hf O O O Hf O O O O Hf O C C O O C O O C O O O O C C O O O C C O C O O C O O C O O C O O O O O", "tags": "011101000001011010001111010101010000000011110111101000111001010111011001112211222121221112221211221122122221111211211122121212111222221211221121111111111111111111111111111111111111", "positions_angstrom": [[0.079, 10.281, 7.565], [7.453, 2.868, 11.441], [6.953, 5.578, 10.595], [1.214, 3.558, 9.691], [1.404, 2.57, 7.361], [6.438, 3.215, 8.926], [5.028, 10.358, 6.93], [2.867, 2.865, 5.251], [10.083, 4.404, 7.585], [9.795, 4.608, 5.974], [2.537, 8.238, 8.334], [7.583, 2.548, 9.855], [1.362, 2.436, 5.74], [9.034, 8.412, 11.558], [6.718, 9.298, 10.646], [9.0, 10.304, 5.406], [7.787, 6.835, 10.019], [5.268, 10.115, 8.509], [1.043, 3.939, 8.161], [8.203, 4.44, 5.622], [8.7, 9.127, 9.03], [5.687, 6.201, 11.388], [0.654, 6.809, 12.708], [0.69, 8.955, 10.108], [4.459, 1.349, 6.626], [10.425, 10.473, 12.218], [0.972, 0.906, 5.35], [4.472, 8.22, 10.138], [0.024, 10.211, 5.928], [1.731, 4.638, 11.961], [4.045, 9.175, 6.396], [4.691, 1.96, 10.892], [6.815, 3.069, 7.405], [0.403, 8.743, 5.406], [2.076, 5.134, 7.766], [9.358, 0.05, 8.618], [3.682, 5.298, 7.988], [0.218, 3.483, 5.213], [10.279, 6.094, 5.524], [7.656, 1.917, 5.287], [4.326, 6.717, 10.698], [0.963, 8.246, 12.748], [7.694, 4.493, 11.57], [3.248, 2.587, 11.267], [0.621, 7.326, 6.147], [3.886, 5.609, 9.575], [4.599, 0.336, 10.914], [5.248, 9.627, 10.046], [9.786, 0.949, 9.894], [2.228, 7.192, 5.936], [0.026, 8.993, 11.616], [4.264, 2.882, 6.097], [7.805, 0.562, 6.151], [8.265, 0.832, 7.696], [9.958, 1.319, 11.471], [5.066, 2.48, 9.398], [6.43, 4.795, 9.277], [6.435, 10.212, 6.147], [4.238, 3.925, 7.355], [1.698, 6.19, 11.59], [4.31, 6.599, 7.235], [1.201, 6.508, 10.066], [3.308, 7.849, 6.945], [1.776, 3.245, 11.166], [1.131, 7.789, 9.032], [0.666, 2.306, 11.816], [7.058, 3.302, 5.834], [8.021, 8.407, 10.305], [3.175, 6.78, 11.822], [5.545, 3.432, 5.218], [0.199, 7.421, 7.731], [8.606, 1.965, 12.119], [9.75, 7.234, 23.095], [4.563, 5.449, 21.157], [4.238, 3.734, 25.261], [0.356, 3.737, 26.736], [5.928, 8.978, 22.631], [3.258, 7.228, 21.474], [5.653, 5.489, 24.778], [3.124, 5.484, 24.973], [2.798, 0.232, 26.784], [7.351, 9.004, 21.09], [6.901, 1.983, 26.362], [0.678, 5.479, 22.62], [8.375, 5.484, 24.974], [6.902, 8.982, 26.362], [1.785, 0.232, 22.907], [1.782, 7.224, 22.89], [7.123, 5.045, 17.414], [8.047, 7.232, 26.785], [5.607, 3.737, 26.734], [5.651, 1.987, 24.776], [3.261, 3.727, 21.501], [1.653, 8.981, 26.363], [3.685, 4.207, 14.859], [9.756, 3.73, 23.103], [1.652, 5.483, 26.364], [4.239, 7.234, 25.263], [9.802, 9.009, 21.166], [2.101, 1.98, 21.095], [1.652, 1.983, 26.362], [0.356, 0.236, 26.735], [4.559, 2.003, 21.161], [9.49, 3.734, 25.262], [9.488, 7.235, 25.262], [0.356, 7.238, 26.738], [0.402, 1.988, 24.778], [7.603, 8.091, 17.167], [9.757, 0.229, 23.136], [8.52, 7.234, 21.459], [5.928, 5.478, 22.619], [3.125, 8.983, 24.974], [1.258, 1.351, 17.895], [8.513, 3.741, 21.491], [8.048, 0.232, 26.784], [1.793, 3.726, 22.91], [8.507, 0.223, 21.549], [4.502, 3.733, 23.116], [2.797, 7.23, 26.786], [3.124, 1.985, 24.972], [7.351, 5.469, 21.086], [8.374, 8.984, 24.974], [3.255, 0.234, 21.488], [2.798, 3.733, 26.787], [9.805, 1.943, 21.17], [9.488, 0.234, 25.26], [4.5, 0.241, 23.104], [5.921, 1.984, 22.628], [7.359, 1.957, 21.104], [4.237, 0.234, 25.261], [5.606, 0.238, 26.734], [0.403, 5.488, 24.779], [8.374, 1.985, 24.972], [5.606, 7.237, 26.737], [0.682, 8.976, 22.622], [0.403, 8.987, 24.778], [1.3, 7.03, 18.552], [4.576, 9.001, 21.167], [6.903, 5.483, 26.363], [5.653, 8.987, 24.779], [4.505, 7.229, 23.094], [7.038, 3.729, 22.898], [8.048, 3.733, 26.786], [0.681, 1.976, 22.628], [9.715, 4.717, 14.265], [6.162, 4.549, 17.832], [0.376, 1.614, 14.974], [5.918, 2.466, 11.878], [9.783, 1.251, 15.103], [8.842, 2.296, 18.698], [2.111, 5.464, 21.094], [0.348, 8.351, 16.002], [4.953, 0.235, 18.708], [1.474, 1.972, 14.866], [4.674, 7.374, 18.165], [2.51, 9.185, 16.104], [2.121, 8.987, 21.11], [9.088, 5.694, 14.238], [1.43, 8.764, 16.044], [7.042, 7.23, 22.872], [2.423, 5.958, 15.706], [0.29, 5.074, 17.828], [6.415, 2.948, 14.857], [1.93, 2.253, 18.167], [9.809, 5.478, 21.157], [0.801, 6.044, 18.197], [8.457, 6.665, 14.226], [6.049, 0.219, 18.365], [8.112, 7.665, 18.102], [2.603, 3.163, 18.431], [3.833, 0.242, 19.044], [4.049, 7.304, 19.093], [6.739, 3.986, 14.457], [8.789, 3.407, 19.056], [3.046, 5.079, 15.273], [5.199, 4.047, 18.237], [8.869, 1.205, 18.339], [8.633, 7.222, 19.049], [7.036, 0.229, 22.942], [6.102, 1.917, 15.283]]}, "structure_after_r2SCAN": {"cell_angstrom": [10.5, 10.5, 32.0], "elements": "O Si Si O O Si Si O O Si O O Si O O O O O Si O O O O O O O O O Si O O Si O O O Si Si O O O Si O O O Si O O Si O O Si Si Si O Si O O O O Si O O Si Si Si O Si Si O O O O O O Hf O Hf Hf O O O O Hf Hf O Hf O O O O O O Hf Hf O O Hf Hf O O Hf O O Hf Hf O O O O Hf Hf O O Hf O O Hf O O O O O Hf O O Hf O Hf O Hf O O O O Hf O O O Hf O O O O Hf O C C O O C O O C O O O O C C O O O C C O C O O C O O C O O C O O O O O", "tags": "011101000001011010001111010101010000000011110111101000111001010111011001112211222121221112221211221122122221111211211122121212111222221211221121111111111111111111111111111111111111", "positions_angstrom": [[0.079, 10.281, 7.565], [7.453, 2.845, 11.456], [6.951, 5.563, 10.621], [1.213, 3.553, 9.687], [1.404, 2.57, 7.361], [6.451, 3.208, 8.931], [5.028, 10.358, 6.93], [2.867, 2.865, 5.251], [10.083, 4.404, 7.585], [9.795, 4.608, 5.974], [2.537, 8.238, 8.334], [7.593, 2.545, 9.862], [1.362, 2.436, 5.74], [9.034, 8.415, 11.556], [6.721, 9.297, 10.638], [9.0, 10.304, 5.406], [7.782, 6.824, 10.047], [5.268, 10.115, 8.509], [1.043, 3.939, 8.161], [8.203, 4.44, 5.622], [8.702, 9.121, 9.029], [5.673, 6.172, 11.401], [0.627, 6.78, 12.683], [0.694, 8.936, 10.115], [4.459, 1.349, 6.626], [10.439, 10.459, 12.232], [0.972, 0.906, 5.35], [4.493, 8.193, 10.116], [0.024, 10.211, 5.928], [1.749, 4.624, 11.956], [4.045, 9.175, 6.396], [4.689, 1.935, 10.875], [6.815, 3.069, 7.405], [0.403, 8.743, 5.406], [2.076, 5.134, 7.766], [9.358, 0.05, 8.618], [3.682, 5.298, 7.988], [0.218, 3.483, 5.213], [10.279, 6.094, 5.524], [7.656, 1.917, 5.287], [4.325, 6.703, 10.7], [0.939, 8.211, 12.756], [7.678, 4.469, 11.598], [3.25, 2.569, 11.244], [0.621, 7.326, 6.147], [3.891, 5.594, 9.574], [4.582, 0.314, 10.9], [5.249, 9.611, 10.04], [9.795, 0.933, 9.899], [2.228, 7.192, 5.936], [0.028, 8.984, 11.623], [4.264, 2.882, 6.097], [7.805, 0.562, 6.151], [8.265, 0.832, 7.696], [9.968, 1.3, 11.479], [5.078, 2.465, 9.388], [6.445, 4.785, 9.29], [6.435, 10.212, 6.147], [4.238, 3.925, 7.355], [1.695, 6.174, 11.58], [4.31, 6.599, 7.235], [1.207, 6.489, 10.05], [3.308, 7.849, 6.945], [1.781, 3.234, 11.159], [1.134, 7.779, 9.032], [0.673, 2.294, 11.807], [7.058, 3.302, 5.834], [8.021, 8.401, 10.307], [3.161, 6.791, 11.806], [5.545, 3.432, 5.218], [0.199, 7.421, 7.731], [8.608, 1.934, 12.116], [9.986, 6.793, 22.678], [4.772, 5.034, 20.736], [4.484, 3.296, 24.849], [0.602, 3.298, 26.324], [6.151, 8.546, 22.208], [3.468, 6.8, 21.105], [5.899, 5.05, 24.366], [3.369, 5.045, 24.561], [3.044, -0.206, 26.372], [7.56, 8.564, 20.659], [7.147, 1.545, 25.95], [0.898, 5.05, 22.209], [8.621, 5.046, 24.562], [7.148, 8.544, 25.95], [2.013, -0.201, 22.513], [2.01, 6.794, 22.5], [7.538, 5.097, 16.857], [8.293, 6.794, 26.373], [5.852, 3.298, 26.321], [5.896, 1.548, 24.364], [3.481, 3.302, 21.087], [1.898, 8.543, 25.951], [4.142, 4.271, 14.62], [9.994, 3.304, 22.683], [1.898, 5.044, 25.952], [4.485, 6.796, 24.851], [10.014, 8.566, 20.759], [2.302, 1.53, 20.682], [1.898, 1.545, 25.95], [0.602, -0.202, 26.323], [4.772, 1.553, 20.743], [9.735, 3.296, 24.85], [9.734, 6.797, 24.85], [0.602, 6.8, 26.326], [0.647, 1.549, 24.366], [7.689, 8.24, 17.114], [9.988, -0.196, 22.7], [8.738, 6.796, 21.073], [6.151, 5.046, 22.204], [3.37, 8.544, 24.562], [1.425, 1.67, 17.832], [8.728, 3.307, 21.097], [8.294, -0.206, 26.372], [2.025, 3.296, 22.48], [8.726, -0.213, 21.121], [4.748, 3.3, 22.684], [3.043, 6.792, 26.374], [3.37, 1.547, 24.56], [7.562, 5.035, 20.663], [8.62, 8.546, 24.561], [3.463, -0.208, 21.095], [3.044, 3.295, 26.375], [10.019, 1.547, 20.751], [9.734, -0.204, 24.848], [4.744, -0.205, 22.685], [6.146, 1.547, 22.212], [7.567, 1.537, 20.69], [4.483, -0.204, 24.849], [5.852, -0.2, 26.322], [0.649, 5.05, 24.367], [8.62, 1.547, 24.56], [5.851, 6.799, 26.325], [0.899, 8.545, 22.216], [0.648, 8.549, 24.366], [1.261, 6.686, 18.315], [4.788, 8.559, 20.732], [7.149, 5.044, 25.951], [5.899, 8.549, 24.367], [4.751, 6.797, 22.679], [7.276, 3.299, 22.494], [8.294, 3.294, 26.374], [0.895, 1.546, 22.218], [9.598, 4.815, 14.331], [6.729, 4.363, 17.25], [0.354, 2.356, 15.22], [5.916, 2.422, 11.861], [9.809, 1.904, 15.436], [8.949, 1.59, 18.405], [2.312, 5.054, 20.678], [-0.056, 7.657, 15.738], [4.987, 0.014, 18.36], [1.404, 2.799, 14.994], [4.662, 6.857, 17.681], [1.954, 8.817, 15.853], [2.324, 8.552, 20.704], [8.802, 5.648, 14.157], [0.953, 8.232, 15.794], [7.276, 6.798, 22.466], [2.532, 5.714, 15.446], [0.571, 4.544, 17.758], [6.462, 2.171, 14.792], [2.262, 2.347, 18.236], [10.025, 5.045, 20.728], [0.915, 5.609, 18.063], [8.003, 6.475, 13.972], [6.103, 0.13, 18.091], [8.244, 7.591, 17.886], [3.135, 3.067, 18.534], [3.854, -0.118, 18.636], [4.139, 6.838, 18.678], [6.985, 3.152, 14.446], [8.854, 2.753, 18.454], [3.331, 4.988, 15.03], [5.911, 3.631, 17.614], [9.032, 0.442, 18.285], [8.818, 6.906, 18.641], [7.272, -0.21, 22.511], [5.948, 1.192, 15.139]]}, "run_times": ["melt and quench of 2 cells with the learned potential PET-MAD, 64 runs (180 atoms): 2,877 to 6,051 s each on 4 vCPUs (AMD EPYC, Intel Xeon).", "r²SCAN relaxation, 117 runs (180 atoms): 285 to 1,718 s each on 16 vCPUs (AMD EPYC, Intel Xeon).", "HSE06 single point, 3 runs (180 atoms): 545 to 676 s each on 16 vCPUs (AMD EPYC).", "r²SCAN relaxation, 4 runs (180 atoms): 902 to 1,943 s each on 16 vCPUs (AMD EPYC, Intel Xeon)."]}